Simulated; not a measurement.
{"reaction": "[Sn(C₂H₇O₇P₂)(H₂O)₃]⁺ ⇌ [Sn(C₂H₆O₇P₂)(H₂O)₂] + H₂O + H⁺", "what": "Loss of a proton from Sn(II) with 1 × 1-hydroxyethane-1,1-diphosphonate, at a net charge of +1", "ligand": {"name": "1-hydroxyethane-1,1-diphosphonate", "as_a_neutral_molecule": "C₂H₈O₇P₂", "SMILES_without_its_movable_protons,_and_with_its_donors_numbered": "[O-:1]P([O-:2])(=[O:3])C(C)([O-:7])P([O-:4])([O-:5])=[O:6]"}, "about": "An equilibrium in water at 25 °C and infinite dilution, of the sort that decides what wet etches, cleans and polishes dissolve and keep in solution. A complex here has one central atom, and is given in its lowest form found, with whatever number of bound waters that has. Ions and ligands are crossed to fill series, so many of these species would really precipitate, polymerise or react further, or form too slowly to be seen, and none of that is considered.", "series": ["Loss of a proton from M(II) with 1 × 1-hydroxyethane-1,1-diphosphonate, at a net charge of +1", "Loss of a proton from Sn(II) with 1 × L, at a net charge of +1", "Loss of a proton from Sn(II) with n × 1-hydroxyethane-1,1-diphosphonate, at a net charge of +3 − 2n", "Loss of a proton from Sn(II) with 1 × 1-hydroxyethane-1,1-diphosphonate, at a net charge of q"], "method": {"solvent": "There are two models of the water, both inside a continuum. The fuller one gives each solute 12 explicit outer waters, beyond any that are bound to its centre. The other has no outer waters. The continuum has no hydrogen bonds, and hydrates small or highly charged ions too weakly, so without outer waters a reaction that neutralises charge is often too favourable by many powers of ten.", "structures": "The learned potential OrbMol-v2, with a cheap continuum and corrections from DFT, searched the number of bound waters, the donors, the protons' places, the shape and the conformation. The lowest forms were then relaxed in B3LYP-D4 by PySCF, in C-PCM water with SMD's radii, with def2-SVP on H to F, def2-TZVP on heavier atoms (less the main groups' f functions), and diffuse functions on N, chalcogens and halogens. They were ranked by their free energy in ωB97M-V, the main method, less 8 kJ/mol for each bound water, which is our estimate of its gain from outer waters. The lowest was given outer waters, as were any close second and any likely form with one or two more bound waters, which may last only among outer ones. The lowest of those was then taken, by that method and the potential's vibrations, or by DFT's own where those were in doubt. It's used in every method. The model with no outer waters uses the form from which that cluster was begun, which needn't be its own lowest. Except under its clusters, a species is described below as it is with no outer waters.", "outer_waters": "The learned potential searched about 250 arrangements of the outer waters on that form, and B3LYP-D4 relaxed the whole of the likeliest cluster in which the solute keeps its protons and ligands. Its vibrations are from one-sided differences of DFT's forces, less the potential's estimate of their anharmonic error. A solute X has the chemical potential of X(H₂O)₁₂, less that of (H₂O)₁₂ at a twelfth of the liquid's concentration. One minimum so stands for the liquid's many arrangements. Bound waters may come off as it relaxes, which leaves more than 12 outer ones, and those further ones are subtracted at water's own chemical potential. The solute's conformation isn't searched again among the waters, so it may keep an inner hydrogen bond that they would really open. A free ligand, or an ion with only water's ligands, usually has the mean of two or three independent searches. Any CCSD(T) value with outer waters is ωB97M-V's, plus what CCSD(T) changes in the reaction without them, in which each proton is for this counted as H₃O⁺ less H₂O. There is none if a species has another form among the waters.", "free_energies": "All methods share the terms for nuclear motion: a rigid rotor with B3LYP-D4's unscaled harmonic vibrations, from differences of its forces, with Grimme's free-rotor entropy for modes under about 100 cm⁻¹. Small imaginary wavenumbers, which waters' nearly free turns often give, count as real. The terms include the spin's multiplicity and the symmetry number, which for a complex and its clusters is that of its donors on the nearest ideal polyhedron, halved if it's chiral and its ligand isn't. A linear complex has the whole molecule's, if that is larger. Other forms, conformers and orbital degeneracy aren't counted. Solutes are at 1 mol/L, and water is the pure liquid.", "energies": "Final energies are single points by PySCF, in the def2-TZVPD basis with density fitting, in SMD's continuum of water at 25 °C, with SMD18's radii for Br and I and at least 2 Å for each metal. Elements past Kr have def2's scalar-relativistic core potentials, and there is no other relativity, no spin–orbit coupling and no counterpoise correction. The second continuum is C-PCM, with 1.2 times the van der Waals radii (1.32 Å for H, and at least 2.4 Å for metals) and no surface tensions. The values in a vacuum are on the same structures. There most ions with two or more negative charges don't bind their last electrons, which only the basis holds in. ωB97M-V was repeated in def2-QZVPPD, as a check of the basis. Psi4 repeated ωB97M-V as a second code, with PCMSolver's IEF-PCM on the same spheres, in the median of five tilings. It began from PySCF's orbitals in a small basis, and took from PySCF SMD's surface tensions and any core potentials' integrals.", "water": "With outer waters, a water molecule's chemical potential is the step from (H₂O)₁₂ to (H₂O)₁₃, by the means of about 16 searches of each. Without them, it's that of one molecule in the continuum, at 55.34 mol/L.", "protons": "With outer waters, the proton's chemical potential is calculated, as the step from (H₂O)₁₂ to H⁺(H₂O)₁₂. Without them it isn't calculated: its hydration free energy is −1112.5 kJ/mol, which Tissandier and colleagues derived from measurements (as given by Kelly, Cramer and Truhlar, J. Phys. Chem. B 111, 408).", "properties": "Charges, spins and Wiberg's bond orders are of ωB97M-V's orbitals in SMD, in intrinsic atomic orbitals that are built on the free atoms' Hartree–Fock orbitals. The frontier levels are that calculation's too, where the lowest empty one is often a diffuse state, and the dipole is about the centre of mass.", "tests": "Of 464 species that were searched again with twice the starts, 13 came out over 14 kJ/mol lower with outer waters, which is 2.5 powers of ten in a constant, and 13 as much higher. The largest fall was 25 kJ/mol. Of 925 searches of outer waters on ions that had several, 1 ended over 25 kJ/mol above their middle one, or the lower of two. Such a stray is left out, but wouldn't be noticed in a complex with a ligand, which nearly always has only one. In 189 reactions with no outer waters, ωB97M-V/def2-QZVPPD was 2.9 kJ/mol from the main method on average (4.2% of their free energies' mean size). In 189 reactions with no outer waters, ωB97M-V by Psi4 was 0.9 kJ/mol from the main method on average (1.3% of their free energies' mean size).", "runs": "The runs below include those on rival forms, whose warnings needn't apply to the forms that are used."}, "results": [{"model": "with 12 outer waters", "equation": "[Sn(C₂H₇O₇P₂)(H₂O)₃]⁺ ⇌ [Sn(C₂H₆O₇P₂)(H₂O)₂] + H₂O + H⁺", "known_error": "Against 183 pKa values of complexes and oxoacids that were measured, or follow from measured constants, ωB97M-V's values with 12 outer waters were 1.6 powers of ten off on average (26% of their mean size), with a mean error of −0.3. The other methods' average misses were: PBE0-D3(BJ) 2.2, r²SCAN-D4 2.6, CCSD(T) 2.1 (on 81). Between like-charged cases that differ only in the ion or the ligand, the 1548 changes were off by 55% of their measured mean size, and 90% of the 1221 of a power of ten or more had the right sign. Within one oxidation state, the 563 changes were off by 80% of their measured mean size, and 85% of the 362 of a power of ten or more had the right sign. The check of ωB97M-V, whose marks were 2 powers of ten, 50% and 85%, was missed. For the 50 with this case's charges, the mean error was −0.1, with a standard deviation of 2.5. For the 5 with this ion, the mean error was −0.6, with a standard deviation of 1.8. For the 4 with this ligand, the mean error was +0.4.", "scatter": "Independent searches of one solute's outer waters scatter by about 6 kJ/mol, which here is a standard deviation of about 1.4 in the value.", "pKa": {"ωB97M-V": -2.7, "PBE0-D3(BJ)": -2.2, "r²SCAN-D4": -1.7}, "agreement": "The 3 methods agree in sign, and span 1.0, or 37% of ωB97M-V's value. They share the structures and the model of the water, whose errors aren't in that spread."}, {"model": "with no outer waters", "equation": "[Sn(C₂H₇O₇P₂)(H₂O)₄]⁺ ⇌ [Sn(C₂H₆O₇P₂)(H₂O)₃] + H₂O + H⁺", "known_error": "Against 184 pKa values of complexes and oxoacids that were measured, or follow from measured constants, ωB97M-V's values with no outer waters were 3.7 powers of ten off on average (61% of their mean size), with a mean error of −1.6. The other methods' average misses were: PBE0-D3(BJ) 3.7, r²SCAN-D4 3.6, LC-ωPBE-D3(BJ) 3.8, CCSD(T) 4.3 (on 98). Between like-charged cases that differ only in the ion or the ligand, the 1583 changes were off by 91% of their measured mean size, and 87% of the 1256 of a power of ten or more had the right sign. Within one oxidation state, the 564 changes were off by 118% of their measured mean size, and 85% of the 363 of a power of ten or more had the right sign. The check of ωB97M-V, whose marks were 2 powers of ten, 50% and 85%, was missed. For the 50 with this case's charges, the mean error was −2.6, with a standard deviation of 3.1. For the 5 with this ion, the mean error was −3.4, with a standard deviation of 1.6. For the 4 with this ligand, the mean error was +0.4.", "pKa": {"ωB97M-V": -7.1, "PBE0-D3(BJ)": -2.8, "r²SCAN-D4": -4.2, "LC-ωPBE-D3(BJ)": -4.3}, "agreement": "The 4 methods agree in sign, and span 4.3, or 61% of ωB97M-V's value. They share the structures and the model of the water, whose errors aren't in that spread.", "in_another_continuum": {"ωB97M-V in C-PCM": -7.6}, "repeats": {"ωB97M-V": -7.07, "ωB97M-V/def2-QZVPPD": -6.52, "ωB97M-V by Psi4": -7.26}}], "free_energy's_parts_kJ_per_mol": {"ωB97M-V energy in a vacuum": 1004.4, "ωB97M-V SMD solvation": 146.6, "the protons' cited hydration": -1112.5, "B3LYP-D4 nuclear motion, with spin and symmetry": -78.9, "total with no outer waters": -40.4, "ωB97M-V change to the model with outer waters": 25.1, "total with 12 outer waters": -15.3}, "species": [{"species": "[Sn(C₂H₇O₇P₂)(H₂O)₄]⁺", "spin": "singlet", "coordination_number": 5, "shape": "irregular, and nearest to square pyramidal", "bonds_to_the_centre": [{"donor": "phosphoryl O of C₂H₇O₇P₂", "B3LYP-D4_lengths_Å": [2.191], "ωB97M-V_bond_orders": [0.43]}, {"donor": "H₂O", "B3LYP-D4_lengths_Å": [2.289, 2.325, 2.761, 2.872], "ωB97M-V_bond_orders": [0.36, 0.34, 0.14, 0.11]}], "ωB97M-V_charges_e": {"Sn": 1.19, "C₂H₇O₇P₂": -0.65, "H₂O, on average": 0.11}, "the_ligands'_movable_protons_are_on": {"phosphoryl O": 3, "alcohol O": 1}, "most_positive_proton": {"on": "O", "ωB97M-V_charge_e": 0.447, "B3LYP-D4_bond_length_Å": 0.974}, "ωB97M-V_levels_eV": {"highest filled": -9.902, "lowest empty": 0.53}, "ωB97M-V_dipole_D": 23.96, "ωB97M-V_SMD_solvation_energy_kJ_per_mol": -403.1, "B3LYP-D4_zero_point_energy_kJ_per_mol": 566.4, "symmetry_number": 1, "searched": {"relaxations by the learned potential": 308, "constitutions ranked by DFT": 32, "forms that DFT began to relax": 9}, "other_forms": [{"form": "[Sn(C₂H₇O₇P₂)(H₂O)₂]⁺", "spin": "singlet", "shape": "seesaw", "donors": {"phosphoryl O of C₂H₇O₇P₂": 2, "H₂O": 2}, "the_ligands'_movable_protons_are_on": {"phosphoryl O": 3, "alcohol O": 1}, "free_energy_above_it_with_no_outer_waters_kJ_per_mol": {"ωB97M-V": -14.9, "PBE0-D3(BJ)": -8.8, "r²SCAN-D4": -6.0, "LC-ωPBE-D3(BJ)": -16.8}}, {"form": "[Sn(C₂H₇O₇P₂)(H₂O)₃]⁺", "spin": "singlet", "shape": "seesaw", "donors": {"phosphoryl O of C₂H₇O₇P₂": 1, "H₂O": 3}, "the_ligands'_movable_protons_are_on": {"phosphoryl O": 3, "alcohol O": 1}, "free_energy_above_it_with_no_outer_waters_kJ_per_mol": {"ωB97M-V": -4.6, "PBE0-D3(BJ)": -4.0, "r²SCAN-D4": -2.3, "LC-ωPBE-D3(BJ)": -6.5}}], "B3LYP-D4_harmonic_wavenumbers_cm⁻¹": "20 33 49 58 62 80 94 101 111 129 141 142 151 182 191 196 202 206 220 230 238 244 250 263 269 280 286 313 318 325 329 340 352 363 387 402 425 429 443 463 493 511 526 626 627 684 687 790 856 857 879 899 905 932 944 1015 1041 1084 1108 1131 1139 1194 1215 1246 1330 1386 1437 1444 1564 1565 1584 1644 3049 3049 3079 3136 3160 3168 3193 3737 3739 3750 3756 3774 3775 3830 3837", "B3LYP-D4_atoms_Å": "Sn 0.000 0.000 0.000; O 3.592 1.000 -4.117; P 2.904 2.136 -3.274; O 1.420 2.165 -3.275; O 3.532 3.428 -3.942; C 3.618 1.936 -1.585; C 5.101 2.319 -1.567; O 2.869 2.798 -0.719; P 3.399 0.152 -1.103; O 1.908 -0.151 -1.065; O 4.190 -0.649 -2.096; O 3.995 0.027 0.355; H 5.213 3.381 -1.825; H 5.679 1.717 -2.279; H 5.508 2.154 -0.558; O -0.509 0.710 -2.154; O 0.466 2.230 0.229; O 1.988 0.215 2.061; O -2.421 1.326 0.071; H 3.892 0.223 -3.553; H 3.027 4.249 -3.801; H 3.412 3.012 0.058; H 3.298 0.111 1.075; H -1.315 1.253 -2.187; H 0.220 1.249 -2.574; H 1.370 2.457 -0.134; H 0.449 2.543 1.148; H 1.934 1.046 2.562; H 1.933 -0.491 2.726; H -3.004 0.965 0.758; H -2.281 2.252 0.330", "forms_compared_with_outer_waters": {"about": "Each is from its own search, and as DFT left it. Their free energies are by ωB97M-V and the learned potential's vibrations, and are unsure by about 10 kJ/mol. ", "forms": [{"form": "[Sn(C₂H₇O₇P₂)(H₂O)₃]⁺", "spin": "singlet", "shape": "seesaw", "donors": {"phosphoryl O of C₂H₇O₇P₂": 1, "H₂O": 3}, "the_ligands'_movable_protons_are_on": {"phosphoryl O": 3, "alcohol O": 1}, "free_energy_kJ_per_mol": 0}, {"form": "[Sn(C₂H₇O₇P₂)(H₂O)₂]⁺", "spin": "singlet", "shape": "square pyramidal", "donors": {"phosphoryl O of C₂H₇O₇P₂": 2, "alcohol OH of C₂H₇O₇P₂": 1, "H₂O": 2}, "the_ligands'_movable_protons_are_on": {"phosphoryl O": 3, "alcohol O, bound to the centre": 1}, "free_energy_kJ_per_mol": 15}]}, "its_clusters_with_outer_waters": [{"its_form_in_this_cluster": {"form": "[Sn(C₂H₇O₇P₂)(H₂O)₃]⁺", "spin": "singlet", "shape": "seesaw", "donors": {"phosphoryl O of C₂H₇O₇P₂": 1, "H₂O": 3}, "the_ligands'_movable_protons_are_on": {"phosphoryl O": 3, "alcohol O": 1}}, "hydrogen_bonds_given_to_the_outer_waters": 6, "hydrogen_bonds_taken_from_them": 5, "ωB97M-V_charge_on_them_e": 0.36, "B3LYP-D4_bonds_to_the_centre_Å": {"phosphoryl O of C₂H₇O₇P₂": [2.139], "H₂O": [2.267, 2.346, 2.733]}, "ωB97M-V_chemical_potential_less_that_with_no_outer_waters_kJ_per_mol": -24.8}], "the_first_cluster's_B3LYP-D4_atoms_Å": "Sn 0.000 0.000 0.000; O 3.332 0.792 -4.069; P 2.805 2.074 -3.308; O 1.308 2.175 -3.273; O 3.480 3.250 -4.052; C 3.513 1.931 -1.605; C 4.989 2.352 -1.611; O 2.746 2.786 -0.760; P 3.353 0.175 -1.033; O 1.867 -0.188 -1.026; O 4.191 -0.669 -1.943; O 3.883 0.165 0.455; H 5.061 3.422 -1.847; H 5.562 1.786 -2.357; H 5.434 2.177 -0.622; O -0.534 0.514 -2.226; O 0.264 2.251 0.023; O 1.800 0.529 1.988; O -3.031 1.443 -2.207; H 3.714 0.087 -3.473; H 3.116 4.259 -3.909; H 3.221 2.938 0.115; H 3.150 0.341 1.131; H -1.440 0.925 -2.299; H 0.130 1.148 -2.610; H 1.170 2.462 -0.347; H 0.294 2.601 0.960; H 1.549 1.411 2.334; H 1.686 -0.122 2.729; H -3.486 1.411 -3.063; H -3.070 2.376 -1.942; O -0.162 2.973 -5.501; H 0.390 2.676 -4.743; H -1.007 3.268 -5.084; O 0.721 5.603 -5.604; H 0.412 4.664 -5.632; H -0.068 6.118 -5.377; O -0.080 -1.320 -4.284; H -0.292 -0.757 -3.506; H -0.724 -2.043 -4.252; O 0.670 3.095 2.507; H 1.054 3.987 2.324; H -0.078 3.235 3.107; O 2.690 5.566 -3.771; H 1.914 5.653 -4.390; H 2.335 5.634 -2.852; O 1.922 5.370 1.632; H 1.808 5.511 0.660; H 1.964 6.250 2.036; O -0.565 0.358 -6.512; H -0.397 -0.218 -5.735; H -0.444 1.273 -6.179; O 1.790 5.356 -1.152; H 0.881 5.084 -1.413; H 2.255 4.490 -1.100; O 3.849 3.399 1.542; H 3.620 2.739 2.214; H 3.258 4.166 1.722; O 1.494 -1.366 3.890; H 2.103 -1.290 4.642; H 0.610 -1.373 4.291; O -0.472 4.011 -2.100; H -0.609 3.493 -1.284; H 0.185 3.463 -2.583; O -2.297 4.103 -4.159; H -3.079 3.554 -4.002; H -1.781 4.071 -3.318"}, {"species": "[Sn(C₂H₆O₇P₂)(H₂O)₃]", "spin": "singlet", "coordination_number": 5, "shape": "irregular, and nearest to square pyramidal", "bonds_to_the_centre": [{"donor": "phosphoryl O of C₂H₆O₇P₂", "B3LYP-D4_lengths_Å": [2.191, 2.221], "ωB97M-V_bond_orders": [0.44, 0.41]}, {"donor": "H₂O", "B3LYP-D4_lengths_Å": [2.445, 2.664, 2.778], "ωB97M-V_bond_orders": [0.27, 0.19, 0.14]}], "ωB97M-V_charges_e": {"Sn": 1.15, "C₂H₆O₇P₂": -1.35, "H₂O, on average": 0.07}, "the_ligands'_movable_protons_are_on": {"phosphoryl O": 2, "alcohol O": 1}, "most_positive_proton": {"on": "O", "ωB97M-V_charge_e": 0.438, "B3LYP-D4_bond_length_Å": 0.974}, "ωB97M-V_levels_eV": {"highest filled": -9.764, "lowest empty": 0.684}, "ωB97M-V_dipole_D": 20.94, "ωB97M-V_SMD_solvation_energy_kJ_per_mol": -225.7, "B3LYP-D4_zero_point_energy_kJ_per_mol": 472.2, "symmetry_number": 1, "searched": {"relaxations by the learned potential": 308, "constitutions ranked by DFT": 32, "forms that DFT began to relax": 9}, "other_forms": [{"form": "[Sn(C₂H₆O₇P₂)(H₂O)₂]", "spin": "singlet", "shape": "seesaw", "donors": {"phosphoryl O of C₂H₆O₇P₂": 2, "H₂O": 2}, "the_ligands'_movable_protons_are_on": {"phosphoryl O": 2, "alcohol O": 1}, "free_energy_above_it_with_no_outer_waters_kJ_per_mol": {"ωB97M-V": -7.2, "PBE0-D3(BJ)": -9.6, "r²SCAN-D4": -6.2, "LC-ωPBE-D3(BJ)": -10.9}}, {"form": "[Sn(C₂H₆O₇P₂)(H₂O)]", "spin": "singlet", "shape": "seesaw", "donors": {"phosphoryl O of C₂H₆O₇P₂": 2, "alcohol OH of C₂H₆O₇P₂": 1, "H₂O": 1}, "the_ligands'_movable_protons_are_on": {"phosphoryl O": 2, "alcohol O, bound to the centre": 1}, "free_energy_above_it_with_no_outer_waters_kJ_per_mol": {"ωB97M-V": -8.2, "PBE0-D3(BJ)": -9.8, "r²SCAN-D4": -4.8, "LC-ωPBE-D3(BJ)": -14.6}}], "B3LYP-D4_harmonic_wavenumbers_cm⁻¹": "41 50 67 84 88 90 94 110 120 137 152 159 172 177 187 204 218 220 235 249 258 269 278 294 296 318 325 327 351 365 398 409 436 440 448 449 493 522 534 562 630 766 791 832 861 874 920 983 1000 1007 1031 1090 1099 1125 1184 1210 1305 1382 1434 1446 1574 1588 1610 3043 3128 3154 3381 3447 3742 3742 3748 3760 3790 3805 3840", "B3LYP-D4_atoms_Å": "Sn 0.000 0.000 0.000; O 2.110 -0.571 0.135; P 3.224 -0.406 -0.901; O 4.596 -0.856 -0.216; O 3.064 -1.162 -2.178; C 3.384 1.399 -1.241; C 4.696 1.719 -1.958; O 3.331 2.042 0.049; P 1.923 1.961 -2.249; O 0.664 1.395 -1.596; O 1.916 3.556 -2.026; O 2.120 1.711 -3.701; H 4.747 2.794 -2.191; H 4.778 1.156 -2.897; H 5.547 1.459 -1.313; O 0.418 -1.071 2.528; O 0.884 1.883 1.285; O 0.311 -1.612 -2.098; H 4.746 -0.507 0.681; H 3.661 2.952 -0.035; H 1.607 3.838 -1.148; H 1.330 -0.895 2.809; H -0.132 -0.617 3.186; H 1.807 2.013 0.951; H 0.969 1.668 2.228; H 1.282 -1.588 -2.267; H 0.120 -2.529 -1.845", "forms_compared_with_outer_waters": {"about": "Each is from its own search, and as DFT left it. Their free energies are by ωB97M-V and the learned potential's vibrations, and are unsure by about 10 kJ/mol. ", "forms": [{"form": "[Sn(C₂H₆O₇P₂)(H₂O)₂]", "spin": "singlet", "shape": "seesaw", "donors": {"phosphoryl O of C₂H₆O₇P₂": 2, "H₂O": 2}, "the_ligands'_movable_protons_are_on": {"phosphoryl O": 2, "alcohol O": 1}, "free_energy_kJ_per_mol": 0}, {"form": "[Sn(C₂H₆O₇P₂)(H₂O)]", "spin": "singlet", "shape": "trigonal pyramidal", "donors": {"phosphoryl O of C₂H₆O₇P₂": 2, "H₂O": 1}, "the_ligands'_movable_protons_are_on": {"phosphoryl O": 2, "alcohol O": 1}, "free_energy_kJ_per_mol": 10}]}, "its_clusters_with_outer_waters": [{"its_form_in_this_cluster": {"form": "[Sn(C₂H₆O₇P₂)(H₂O)₂]", "spin": "singlet", "shape": "seesaw", "donors": {"phosphoryl O of C₂H₆O₇P₂": 2, "H₂O": 2}, "the_ligands'_movable_protons_are_on": {"phosphoryl O": 2, "alcohol O": 1}}, "hydrogen_bonds_given_to_the_outer_waters": 5, "hydrogen_bonds_taken_from_them": 8, "ωB97M-V_charge_on_them_e": 0.04, "B3LYP-D4_bonds_to_the_centre_Å": {"phosphoryl O of C₂H₆O₇P₂": [2.171, 2.193], "H₂O": [2.451, 2.555]}, "ωB97M-V_chemical_potential_less_that_with_no_outer_waters_kJ_per_mol": -15.8}], "the_first_cluster's_B3LYP-D4_atoms_Å": "Sn 0.000 0.000 0.000; O 1.942 -1.003 -0.180; P 2.990 -0.861 -1.296; O 4.265 -1.689 -0.867; O 2.525 -1.304 -2.646; C 3.498 0.925 -1.281; C 4.792 1.138 -2.071; O 3.675 1.258 0.105; P 2.124 1.975 -1.973; O 0.790 1.376 -1.482; O 2.290 3.389 -1.295; O 2.243 2.120 -3.457; H 5.039 2.208 -2.122; H 4.694 0.755 -3.094; H 5.616 0.611 -1.570; O 1.252 -0.760 3.522; O 1.420 1.196 1.600; O -0.262 -1.469 -2.074; H 4.615 -1.461 0.054; H 4.124 2.149 0.217; H 1.728 3.542 -0.459; H 1.980 -0.865 4.155; H 0.464 -0.632 4.073; H 2.316 1.193 1.173; H 1.459 0.593 2.382; H 0.633 -1.490 -2.482; H -0.367 -2.335 -1.599; O -1.571 2.436 -2.422; H -2.051 1.593 -2.607; H -0.688 2.119 -2.131; O 5.354 0.078 -5.881; H 4.403 0.027 -5.606; H 5.353 -0.178 -6.815; O -0.492 -3.624 -0.418; H 0.035 -3.398 0.384; H -1.398 -3.752 -0.098; O 0.836 3.767 0.821; H 0.930 2.901 1.276; H -0.112 3.821 0.530; O 2.740 -0.041 -5.061; H 2.716 -0.643 -4.284; H 2.553 0.821 -4.623; O -0.047 3.123 -4.757; H 0.787 2.792 -4.360; H -0.707 2.954 -4.053; O -2.533 -0.105 -2.982; H -3.262 -0.442 -2.440; H -1.752 -0.640 -2.714; O 1.321 -2.953 1.630; H 1.159 -2.332 2.369; H 1.748 -2.375 0.961; O -1.741 3.847 -0.059; H -1.800 3.318 -0.892; H -2.345 3.411 0.561; O 2.995 5.320 1.566; H 2.141 4.863 1.391; H 3.021 5.450 2.526; O 4.868 3.570 0.588; H 4.225 4.209 0.990; H 5.561 3.449 1.255; O 5.056 -0.764 1.462; H 4.524 -1.105 2.198; H 4.633 0.088 1.213"}], "run_times": ["a search by a learned potential (OrbMol-v2, with a cheap continuum), with single points and forces by B3LYP-D4 in C-PCM water in PySCF, 2 runs (30 to 31 atoms): 975 to 994 s each on 16 vCPUs (AMD EPYC).", "relaxation of the likeliest forms by B3LYP-D4 in C-PCM water, in PySCF, 2 runs (30 to 31 atoms): 904 to 2,007 s each on 16 vCPUs (AMD EPYC, Intel Xeon).", "a search by a learned potential (OrbMol-v2, with a cheap continuum), with single points by B3LYP-D4 in C-PCM water in PySCF (3 atoms): 18 s on 8 vCPUs (AMD EPYC).", "relaxation of the likeliest forms by B3LYP-D4 in C-PCM water, in PySCF (3 atoms): 17 s on 4 vCPUs (AMD EPYC).", "vibrations by B3LYP-D4 in C-PCM water, in PySCF (3 atoms): 5 s on 4 vCPUs (AMD EPYC).", "def2-TZVPD single points in PySCF, in four functionals in SMD water, and in ωB97M-V also in C-PCM and a vacuum, 2 runs (3 to 21 atoms): 11 to 1,026 s each on 4 vCPUs (AMD EPYC, Intel Xeon).", "def2-TZVPD single points in PySCF, in four functionals in SMD water, and in ωB97M-V also in C-PCM and a vacuum, 7 runs (24 to 31 atoms): 646 to 1,135 s each on 8 vCPUs (AMD EPYC, Intel Xeon).", "vibrations by B3LYP-D4 in C-PCM water, in PySCF, 5 runs (21 to 28 atoms): 746 to 1,607 s each on 16 vCPUs (AMD EPYC, Intel Xeon).", "vibrations by B3LYP-D4 in C-PCM water, in PySCF (31 atoms): 1,697 s on 32 vCPUs (AMD EPYC).", "a search of outer waters by a learned potential (OrbMol-v2, with a cheap continuum), 4 runs (60 to 67 atoms): 1,737 to 1,988 s each on 32 vCPUs (AMD EPYC).", "relaxation with outer waters by B3LYP-D4 in C-PCM water, in PySCF, 4 runs (60 to 67 atoms): 1,231 to 6,004 s each on 32 vCPUs (AMD EPYC, Intel Xeon).", "def2-TZVPD single points in PySCF, in three functionals in SMD water (67 atoms): 1,390 s on 60 vCPUs (Intel Xeon).", "def2-TZVPD single points in PySCF, in three functionals in SMD water, 3 runs (60 to 63 atoms): 1,145 to 1,432 s each on 32 vCPUs (AMD EPYC, Intel Xeon).", "vibrations with outer waters by B3LYP-D4 in C-PCM water, in PySCF, 8 runs (63 to 67 atoms): 2,857 to 8,431 s each on 32 vCPUs (AMD EPYC, Intel Xeon).", "vibrations with outer waters in PySCF, with no result as it passed its time limit: 10,804 s on 32 vCPUs (Intel Xeon).", "vibrations with outer waters by B3LYP-D4 in C-PCM water, in PySCF (67 atoms): 3,410 s on 60 vCPUs (Intel Xeon).", "ωB97M-V/def2-QZVPPD single point in SMD water, in PySCF, 2 runs (27 to 31 atoms): 275 to 565 s each on 32 vCPUs (Intel Xeon).", "ωB97M-V/def2-QZVPPD single point in SMD water, in PySCF (3 atoms): 8 s on 4 vCPUs (AMD EPYC)."]}